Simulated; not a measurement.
{"step": "Me-amd* → CH3NC(CH3)NCH2* + H*", "abbreviations": {"Me-amd": "N,N'-dimethylacetamidinate, C4H9N2"}, "face": "Ru(10-11)", "about": "Part of a network of reactions for the thermal atomic layer deposition of Ru on itself. The slab was cut from the crystal at rev-vdW-DF2's lattice (a = 2.711, c = 4.276 Å), and is 6.5 Å thick, with its lowest 50% of atoms held. In rev-vdW-DF2 its surface energy is 10% above that of the lowest face that was tried, (0001). In rev-vdW-DF2's tests of this slab with Cl, CO and an adatom, a finer k-mesh than the energies' moved an energy of adsorption by up to 0.02 eV (1.0%), a wider cell (where the site was the same) by 0.008 eV (0.4%), and more held layers by 0.09 eV (4.8%), where the percentages are of those energies' mean size.", "method": "Plane-wave PAW DFT in our DFT code. rev-vdW-DF2 made the structures and vibrations, from starts that learned potentials proposed, and r²SCAN+rVV10, optB88-vdW and RPBE are single points on those structures. optB88-vdW is close kin to rev-vdW-DF2, so their agreement shows little, and RPBE has no dispersion, so it binds large fragments too weakly. A star marks what is adsorbed. Each fragment is alone in its cell on a clean face, where a film that grows is crowded and rough. Energies are electronic, with no zero-point energy unless they say so. The slab is Ru56, with its lowest 28 atoms held, in a cell of 0.93 nm² by 25 Å, with a dipole correction. Its k-mesh is 2×2 shifted for structures and 3×3 for energies, which are extrapolated from a Gaussian smearing of 0.2 eV. Each energy had a search for lower electronic states. rev-vdW-DF2's also tested for a magnet, and the other methods have spin only where it found one. Wavenumbers are with the slab held still, so by the reduced mass the stretch of a bond to one of its atoms is too low, by up to about half where that atom is much the lighter. Reactants and products are each at their lowest found, and apart, from runs that aren't among those timed here. Atoms count as bonded within 1.22 times the sum of their covalent radii plus 0.1 Å, and hollows of different stacking aren't told apart.", "search": "The learned potential PET-MAD began 18 scans and 40 guesses with the bonds half made, and refined the lowest, which it also tried at 24 other places. Another learned potential climbed from 32 copies of the lowest tops. DFT tried 4 of the lowest paths, and a lower one may exist. Moves between sites and conformers are taken to be faster than the step. One calculator jumped between all these structures, which is the likely cause of any warning on its trajectory's energy.", "known_errors": ["Against 15 barriers of small molecules on Ru, Rh, Ir and NiAl, derived from measurements (three are those of functionals that match molecular beams, one of them RPBE), the mean absolute error was 0.41 eV (46% of the mean size) in rev-vdW-DF2, 0.50 (55%) in r²SCAN+rVV10, 0.35 (39%) in optB88-vdW and 0.16 (18%) in RPBE. On average rev-vdW-DF2 put the 7 from the gas 0.56 eV (77%) too low, the 5 splittings on the surface 0.29 eV (31%) too low and the 3 recombinations 0.28 eV (22%) too high. In rev-vdW-DF2, 29 differences between them of over 0.2 eV (0.87 on average) were 58% off, and 86% had the right sign. So rev-vdW-DF2 missed our pass mark (0.2 eV and 25%, with differences under 50% off and 85% right in sign). RPBE met it. Trends between faces are barely tested. No measured case had a halogen, a precursor or a large ligand, or was on Mo or a silicide.", "A random 162 steps were searched again on PET-MAD alone, about three times as hard and from another seed. In rev-vdW-DF2 its top was over 0.1 eV lower (about 14% of a typical barrier) in 24, and that much higher in 11. Only 10 of the lower ones were converged saddles that lead to the products, and those were at most 0.5 eV lower.", "As a test of the program alone, VASP made r²SCAN+rVV10 single points on the same structures for 1099 steps of smaller fragments without spin. Its barriers differed from our DFT code's by a mean 0.004 eV (0.6% of their mean size), and by at most 0.03."], "outcome": "The top is a saddle that was converged on DFT's forces, with a negative curvature along its mode. DFT relaxations from its two sides gave the structures before and after it. Those could stop at 0.05 eV/Å, so either may be a shelf and no true minimum.", "top_above_the_reactants_eV": {"rev-vdW-DF2": 0.66, "r²SCAN+rVV10": 0.66, "optB88-vdW": 0.76, "RPBE": 0.79, "range": "0.13 eV, 18% of their mean size (0.10 eV without RPBE)"}, "reaction_energy_eV": {"rev-vdW-DF2": -0.33, "r²SCAN+rVV10": -0.37, "optB88-vdW": -0.25, "RPBE": -0.38, "range": "0.13 eV, 39% of their mean size (0.12 eV without RPBE)", "signs": "agree"}, "rates": {"about": "By transition-state theory, at kT/h over the highest in free energy of the top and the two sides, with no tunnelling, diffusion or count of equivalent paths. Where two fragments meet, a constant is per site, and is to be multiplied by both coverages. The adsorbate's atoms vibrate harmonically on a rigid slab, with imaginary modes and those under 50 cm⁻¹ raised to that, which understates the entropy of what is loosely bound.", "°C": [200, 300, 400], "forward": {"rev-vdW-DF2_zero_point_change_to_the_top_eV": -0.16, "rev-vdW-DF2_prefactor_over_the_top_at_300_°C_per_s": "3.5e+12", "log10_rate_constant_per_s": {"rev-vdW-DF2": [7.1, 8.1, 8.8], "r²SCAN+rVV10": [7.1, 8.1, 8.8], "optB88-vdW": [6.0, 7.2, 8.1], "RPBE": [5.7, 6.9, 7.8], "range": [1.4, 1.2, 1.0], "range_without_RPBE": [1.1, 0.9, 0.7]}}, "backward": {"rev-vdW-DF2_zero_point_change_to_the_top_eV": 0.04, "rev-vdW-DF2_prefactor_over_the_top_at_300_°C_per_s": "9.4e+11", "log10_rate_constant_per_s": {"rev-vdW-DF2": [1.0, 2.9, 4.3], "r²SCAN+rVV10": [0.6, 2.6, 4.0], "optB88-vdW": [0.8, 2.8, 4.1], "RPBE": [-1.0, 1.3, 2.9], "range": [2.0, 1.6, 1.4], "range_without_RPBE": [0.4, 0.3, 0.3]}}}, "in_rev-vdW-DF2": {"apart": {"Me-amd*": "N to 2 Ru (×2); C to 2 Ru", "CH3NC(CH3)NCH2*": "C to 2 Ru; N to 2 Ru; N to 1 Ru", "H*": "H to 3 Ru"}, "along_the_path": {"before": {"eV_against_the_top_on_the_structures_mesh": -0.38, "parting_C12–H15_Å": 1.12, "bonded": "N to 2 Ru (×2); C to 1 Ru"}, "top": {"eV_against_the_top_on_the_structures_mesh": 0.0, "parting_C12–H15_Å": 1.46, "bonded": "N to 2 Ru (×2); C to 2 Ru; C to 1 Ru; H to 1 Ru"}, "after": {"eV_against_the_top_on_the_structures_mesh": -0.8, "parting_C12–H15_Å": 2.99, "bonded": "N to 2 Ru (×2); C to 1 Ru (×2); H to 2 Ru"}}, "at_the_top": {"bonds_to_the_slab_Å": {"N5–Ru(s)": [2.09, 2.13], "C6–Ru(s)": [2.43, 2.51], "N11–Ru(s)": [2.13, 2.15], "C12–Ru(s)": [2.27], "H15–Ru(s)": [1.71]}, "own_bonds_Å": {"C1–N5": 1.48, "N5–C6": 1.41, "C6–C7": 1.51, "C6–N11": 1.4, "N11–C12": 1.45}, "bader_charge_e": -0.68, "bader_charges_e": {"C1": 0.31, "N5": -1.01, "C6": 0.64, "C7": 0.03, "N11": -1.03, "C12": 0.2}, "work_function_eV": {"clean": 5.2, "with_it": 3.84}, "d_band_centre_of_the_bonded_atoms_when_clean_eV": -1.38, "largest_move_of_a_slab_atom_Å": 0.1, "wavenumbers_cm-1": "885i 109 127 129 184 208 240 264 283 321 344 382 435 482 487 546 588 740 798 909 997 1007 1053 1077 1094 1109 1163 1243 1256 1349 1388 1395 1412 1418 1427 1452 1756 2909 2913 2936 2985 2992 3004 3012 3042", "structure_Å": "C1 0.00 0.00 2.78; H2 -0.23 -0.99 3.19; H3 -0.93 0.46 2.41; H4 0.43 0.64 3.57; N5 0.94 -0.07 1.64; C6 2.17 -0.73 1.85; C7 2.29 -1.71 3.00; H8 1.39 -2.34 3.06; H9 2.42 -1.18 3.96; H10 3.14 -2.38 2.84; N11 3.32 -0.05 1.41; C12 4.59 -0.15 2.08; H13 4.60 -0.88 2.89; H14 4.93 0.83 2.46; H15 5.60 -1.01 1.47; Ru(s) 0.70 1.34 0.07; Ru(s) 0.66 -1.44 0.09; Ru(s) 3.36 -1.42 -0.25; Ru(s) 3.36 1.29 -0.24; Ru(s) 5.64 -0.04 0.06"}}, "run_times": ["a search for a fragment's poses with the learned potential PET-MAD (71 atoms): 918 s on 16 vCPUs (Intel Xeon).", "a search for a step's saddles with the learned potential PET-MAD (71 atoms): 994 s on 16 vCPUs (AMD EPYC).", "rev-vdW-DF2 search for a saddle and its ends in our DFT code, with the learned potential PET-MAD choosing the steps, 2 runs (71 atoms): 345 to 653 s each on 16 vCPUs (AMD EPYC).", "rev-vdW-DF2 relaxation of a slab in our DFT code (56 atoms): 27 s on 16 vCPUs (AMD EPYC).", "rev-vdW-DF2 single point on a slab in our DFT code, with a search for lower electronic states, 3 runs (56 to 71 atoms): 19 to 448 s each on 16 vCPUs (AMD EPYC).", "r²SCAN+rVV10 single point on a slab in our DFT code, with a search for lower electronic states, 2 runs (56 to 71 atoms): 107 to 355 s each on 16 vCPUs (AMD EPYC).", "optB88-vdW single point on a slab in our DFT code, with a search for lower electronic states, 2 runs (56 to 71 atoms): 68 to 96 s each on 16 vCPUs (Intel Xeon).", "RPBE single point on a slab in our DFT code, with a search for lower electronic states, 2 runs (56 to 71 atoms): 29 to 72 s each on 16 vCPUs (AMD EPYC, Intel Xeon).", "searches for saddles and their ends with a learned potential, and not DFT (71 atoms): 23 s on one shared H100.", "rev-vdW-DF2 force constants of an adsorbate by finite differences in our DFT code, 3 runs (71 atoms): 381 to 801 s each on 16 vCPUs (AMD EPYC, Intel Xeon)."]}